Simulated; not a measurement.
{"material": "amorphous Zr₃₆Al₂₆Nb₂₃Y₁₅ oxide", "nominal_atomic_percent": {"Al": 8.93, "Nb": 7.9, "O": 65.64, "Y": 5.15, "Zr": 12.37}, "how_its_cells_were_made": "The learned potential PET-MAD-S 1.6 cooled 6 melts of about 100 atoms (starting temperature 3800 to 4400 K) at 84 to 97 K/ps, with its pressure corrected to DFT's, to 45% of their starting temperature, and then to 300 K in a few ps. VASP, in r²SCAN+rVV10 without spin, then relaxed each glass's atoms and volume at 0 K. Springs kept the hot anions from pairing. So fast a quench leaves more disorder than a real glass has, and the composition may really crystallise or unmix.", "cell": "Number 2 of 6. One cell's values scatter about the glass's.", "atoms_in_the_cell": {"Al": 9, "Nb": 8, "O": 67, "Y": 5, "Zr": 13}, "structure": {"method": "A learned potential's quench, last relaxed in r²SCAN+rVV10 by our DFT code.", "cubic_cell_side_angstrom": 10.839, "positions_angstrom": {"Al": [[3.32, 1.17, 7.91], [4.71, 1.89, 2.26], [6.42, 7.56, 10.46], [7.15, 6.77, 6.07], [8.87, 5.51, 0.45], [0.8, 0.36, 9.65], [2.79, 6.35, 3.32], [1.5, 5.67, 7.6], [8.41, 6.11, 3.49]], "Nb": [[5.58, 7.14, 2.56], [4.94, 1.51, 5.31], [2.85, 8.87, 0.9], [8.93, 9.75, 10.34], [3.62, 9.05, 5.07], [0.1, 3.87, 9.49], [9.89, 7.74, 6.19], [2.71, 3.05, 10.82]], "O": [[2.34, 4.98, 6.23], [4.31, 10.63, 8.66], [10.59, 0.52, 0.41], [7.44, 0.49, 9.19], [6.62, 8.32, 1.34], [1.3, 4.19, 0.63], [6.27, 5.3, 5.97], [7.74, 0.12, 5.91], [3.06, 1.63, 6.19], [9.81, 8.52, 0.54], [4.39, 9.8, 1.09], [1.6, 0.6, 8.0], [5.63, 1.16, 0.82], [7.76, 9.86, 3.52], [1.2, 2.2, 9.93], [10.44, 9.48, 6.07], [3.92, 2.35, 3.86], [2.06, 4.83, 9.13], [6.53, 2.5, 5.08], [2.96, 6.91, 7.84], [7.63, 8.64, 9.68], [2.44, 4.59, 3.2], [8.23, 4.53, 4.3], [8.23, 3.86, 0.8], [5.47, 0.66, 3.39], [2.1, 9.99, 10.15], [0.21, 4.28, 4.53], [1.48, 9.5, 1.92], [3.61, 7.46, 2.17], [4.46, 3.87, 5.63], [10.09, 10.45, 8.93], [5.02, 10.42, 5.68], [4.11, 4.3, 0.03], [2.54, 10.17, 4.17], [9.75, 7.22, 4.35], [8.26, 3.17, 7.21], [2.94, 7.27, 4.88], [5.42, 7.74, 6.13], [1.14, 6.69, 2.68], [1.34, 1.85, 4.24], [7.16, 7.21, 4.22], [9.57, 2.63, 9.63], [5.26, 1.72, 7.34], [7.42, 6.05, 10.5], [10.46, 10.56, 3.54], [8.14, 1.68, 2.74], [6.26, 3.14, 9.71], [0.09, 4.28, 7.61], [8.05, 10.79, 0.84], [4.68, 5.85, 3.79], [2.56, 7.55, 10.37], [5.2, 6.36, 0.58], [9.52, 5.96, 2.06], [8.75, 5.96, 6.48], [9.96, 1.73, 5.76], [4.94, 7.92, 9.42], [3.06, 1.88, 1.42], [0.35, 6.96, 7.22], [2.77, 9.37, 6.7], [10.57, 2.72, 2.04], [5.25, 8.81, 3.62], [10.16, 5.39, 10.17], [3.65, 2.17, 9.35], [6.88, 5.65, 2.41], [7.99, 8.3, 6.53], [5.61, 3.43, 2.21], [4.92, 5.34, 8.19]], "Y": [[8.83, 1.08, 7.65], [1.11, 0.29, 5.8], [10.54, 8.38, 2.57], [6.18, 3.67, 7.51], [1.1, 0.87, 2.35]], "Zr": [[5.67, 1.16, 9.61], [6.23, 4.42, 0.5], [9.51, 4.07, 5.96], [0.45, 4.69, 2.56], [8.88, 0.71, 4.26], [4.22, 5.95, 6.29], [6.36, 10.34, 2.0], [3.28, 8.91, 8.68], [2.39, 3.4, 4.89], [9.08, 1.96, 0.97], [6.11, 4.24, 4.08], [3.77, 6.02, 9.7], [6.76, 9.34, 5.21]]}}, "density": {"method": "The volume that VASP's r²SCAN+rVV10 gave after the learned potential's quench.", "known_error": "It was 4% from the measured density (root mean square) in 45 oxide glasses and dense films.", "g_per_cm3": 4.81}, "thermal_conductivity": {"method": "Calculated by the harmonic theory of Allen and Feldman, in r²SCAN+rVV10 without spin, by our plane-wave PAW DFT code. That relaxed the cell's atoms again at its volume, to 0.003 eV/Å, and found its force constants by perturbation theory, at 500 eV and Γ. They were interpolated to 4×4×4 wavevectors, with the long-ranged forces of the Born charges. A mode's diffusivity sums its couplings to the others by the heat flux, and we gave that sum's delta function a Gaussian's standard deviation of 1.2 meV, which is four spacings of the lower half of the modes. The modes have Bose–Einstein statistics, and the structure is frozen at every temperature. Anharmonicity, the long free paths of sound waves, any electrons' heat and a film's interfaces are left out.", "known_error": "It usually reads low, and it failed its check on films. For about 55 bulk oxide glasses at room temperature, it gave a median 0.8 of the measured value, and 0.65 to 1.1 for eight in ten. About a quarter of those were measured as diffusivities, which we multiplied by our own heat capacities. For 19 oxide and nitride films the median was 0.8 too, but that range was 0.5 to 1.6, and it predicted the changes between one laboratory's films no better than assuming none. In–Zn and In–Ga–Zn oxides read 0.45 to 0.75, and no oxide of Hf or Zr could be checked. Other temperatures are nearly unchecked, and the cold values can be much lower still, as Si₃N₄'s was at 100 K.", "at_300_k_w_per_m_k": 0.952, "along_x_y_and_z_at_300_k_w_per_m_k": [0.965, 0.987, 0.904], "by_temperature_w_per_m_k": {"100 K": 0.452, "150 K": 0.643, "200 K": 0.781, "250 K": 0.88, "300 K": 0.952, "400 K": 1.04, "500 K": 1.09, "600 K": 1.12}}, "dielectric_response": {"method": "Perturbation theory in r²SCAN+rVV10 by our DFT code, on a shifted 2×2×2 mesh, with the ions' part from the harmonic modes at Γ. One soft mode can dominate that part in a cell.", "known_error": "These weren't themselves checked against measurements. In 356 oxide cells both constants were a median 2% above those of a method in VASP, whose static constant erred by about 25% against measured oxides. That one was 1.6 to 1.8 times too high for five of nine films with much La or Zr, and only 0.4 to 0.6 of the four highest measured constants, those of Nb₂O₅, SrTa₂O₆, LaLuO₃ and a bismuth borate.", "electronic_dielectric_constant": 4.2, "static_dielectric_constant": 18.7, "mean_born_charges_e": {"Al": 3.06, "Nb": 5.43, "O": -2.34, "Y": 4.05, "Zr": 5.07}}, "run_times": ["r²SCAN+rVV10 relaxation, perturbation theory with a field and Allen–Feldman sums in our DFT code (102 atoms): 580 s on 16 vCPUs (Intel Xeon)."]}